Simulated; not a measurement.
{"formula": "SrYCoO4", "space_group": "C2", "property": "band gap", "method": {"name": "HSE06, without phonons or spin–orbit coupling, but for the values that name the coupling", "program": "dft", "known_error": "In our tests on eight compounds of Cr, Fe, Co or Ni without moments, HSE06's gap was always wider than the measured one, by 0.5 to 2.3 eV, about as much as it lay above plain r²SCAN's."}, "notes": ["If this gap lies between the filled and the empty d levels of Co, HSE06 may overstate it, since in pyrite it sets such levels over 1 eV farther apart than GW does (Zhang and Jiang, 2021, Front. Chem. 9, 747972)."], "values": {"band_gap_eV": 3.02, "gap_type": "direct", "valence_top_at": "Γ", "conduction_bottom_at": "Γ", "least_direct_gap_eV": 3.02, "band_gap_with_spin_orbit_eV": 3.01}, "structure": {"cell": {"a": 5.274, "b": 11.897, "c": 5.315, "beta": 90.08}, "sites": [["Sr", "4c", 0.2495, 0, 0.2528], ["Y", "4c", 0.2426, 0.7801, 0.7665], ["Co", "4c", 0.2496, 0.1403, 0.7488], ["O", "2a", 0, 0.1497, 0], ["O", "2a", 0, 0.643, 0], ["O", "2b", 0, 0.1671, 0.5], ["O", "2b", 0, 0.6615, 0.5], ["O", "4c", 0.2376, 0.8019, 0.2157], ["O", "4c", 0.2473, 0.9698, 0.7356]], "relaxed_in": "r²SCAN+U (U = 2.3 eV on Co)", "starting_structure": "a calculated one from the Materials Project"}, "ground_state": {"method": "r²SCAN+U", "program": "dft", "energy_above_hull_meV_per_atom": 52, "band_gap_eV": 1.74, "magnetic_order": "none"}, "notes_on_the_results": {"notes": ["The gap with spin–orbit coupling is HSE06's, less the 0.01 eV that the coupling takes from the gap in r²SCAN on this structure.", "The remaining notes are on the crystal's structure and ground state.", "The crystal's relaxation began in space group P1 with 28 atoms in the primitive cell, and ended within 0.03 Å of the higher symmetry of space group C2."]}, "run_times": {"this_property": ["HSE06 single point with band energies (14 atoms, 60 k-points, bands at 5 k-points): 43 s on 16 vCPUs (Intel Xeon).", "r²SCAN single point, 2 runs: 50 s (28 atoms, 30 k-points) and 59 s (14 atoms, 240 k-points) on 4 vCPUs (Intel Xeon).", "r²SCAN single point (28 atoms, 128 k-points): 32 s on 16 vCPUs (Intel Xeon).", "r²SCAN single point with band energies (14 atoms, 144 k-points, bands at 235 k-points): 22 s on 16 vCPUs (Intel Xeon).", "r²SCAN single point with band energies (14 atoms, 144 k-points, bands at 16 k-points): 41 s on 4 vCPUs (Intel Xeon).", "r²SCAN+SOC single point with band energies (14 atoms, 90 k-points, with a search for the band edges over many further k-points): 48 s on 16 vCPUs (Intel Xeon).", "Together these used 49 vCPU-minutes.", "Of these, the runs added for a hybrid functional (methods run: HSE06) used 11 vCPU-minutes.", "Of these, the runs added for a study of the band edges with spin–orbit coupling (methods run: r²SCAN, r²SCAN+SOC) used 37 vCPU-minutes.", "A calculation may also rest on runs that weren't added for it."]}}